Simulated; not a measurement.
{"formula": "SrCu3Hf4O12", "space_group": "Im-3", "property": "electric field gradients and quadrupole couplings", "method": {"name": "r²SCAN+U (U = 3 eV on Cu)", "program": "dft", "known_error": "In our tests on 74 crystals, none a known magnet or with a U, 83 quadrupole couplings lay typically 10% from the measured ones, but small ones can be far off, and in four salts with nearly degenerate d orbitals Fe's Mössbauer splittings were mostly 1.6 to 3 times too large."}, "notes": ["The gradients are for atoms at rest. Vzz is the tensor's principal value of largest size. A coupling is the size of eQVzz/h, for the isotope's tabulated quadrupole moment Q (Stone, IAEA, INDC(NDS)-0833, 2021).", "Spin–orbit coupling is left out, which can move the gradients at and beside Hf. In our tests it moved some heavy elements' by next to nothing, and Bi's in Bi₂Se₃ by over half.", "The gradients are those of the magnetic state, whose order, uneven filling of the orbitals or slight distortion can give a site a gradient or an asymmetry that the structure's symmetry forbids. Where it makes a site's atoms differ, the largest is given. An NQR line leaves out the hyperfine field of that order, which would split it.", "The remaining notes are on the crystal's structure and ground state.", "In our tests on ten oxides and oxychlorides of divalent Cu, the gap in r²SCAN with a U missed measured ones by 0.4 eV on average, and was from 1.0 too narrow to 0.4 too wide.", "r²SCAN+U can choose the wrong magnetic order, or give one to a crystal that really has none."], "caution": "The crystal's structure or ground state is in some doubt; see the notes after the results.", "structure": {"cell": {"a": 7.763}, "sites": [["Sr", "2a", 0, 0, 0], ["Cu", "6b", 0, 0.5, 0.5], ["Hf", "8c", 0.25, 0.25, 0.25], ["O", "24g", 0, 0.171, 0.3088]], "relaxed_in": "r²SCAN+U (U = 3 eV on Cu)", "starting_structure": "a calculated one from the Alexandria database"}, "values": {"sites": {"Sr": {"Vzz_1e21_V_per_m2": 0.0}, "Cu": {"Vzz_1e21_V_per_m2": -11.2, "asymmetry": 0.18, "Vzz_axis": "along ⟨100⟩", "isotope": "63Cu", "quadrupole_coupling_size_MHz": 59.3, "highest_NQR_line_MHz": 29.8}, "Hf": {"Vzz_1e21_V_per_m2": -0.76, "asymmetry": 0.0, "isotope": "177Hf", "quadrupole_coupling_size_MHz": 62.3, "highest_NQR_line_MHz": 13.4}, "O": {"Vzz_1e21_V_per_m2": 4.17, "asymmetry": 0.37, "isotope": "17O", "quadrupole_coupling_size_MHz": 2.58, "highest_NQR_line_MHz": 0.754}}}, "ground_state": {"method": "r²SCAN+U", "program": "dft", "energy_above_hull_meV_per_atom": 40, "magnetic_order": "antiferromagnetic"}, "notes_on_the_results": {"notes": ["By Löwdin's projections, Cu's d orbitals hold 9.28 electrons, and dxy + dx²−y² − (dxz + dyz)/2 − dz² is −0.63, with z along the axis of Vzz. These counts move charge from anions to cations, so they compare only between sites with like neighbours, and to about 0.03 electron. A positive imbalance makes Vzz more positive, but uneven p orbitals, which aren't counted, often outweigh it.", "The remaining notes are on the crystal's structure and ground state.", "The electrons with a U may settle in several states, and this is the lowest that a search found in this cell."]}, "run_times": {"this_property": ["r²SCAN+U single point with electric field gradients (40 atoms, 108 k-points, spin-polarised): 24 s on 16 vCPUs (AMD EPYC).", "r²SCAN+U single point (40 atoms, 108 k-points, spin-polarised): 39 s on 16 vCPUs (AMD EPYC).", "Together these used 17 vCPU-minutes."]}}